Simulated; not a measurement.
{"formula": "Pd2InO4", "space_group": "I4_1/a", "property": "orbital make-up of the electronic states", "method": {"name": "r²SCAN, with Löwdin's projections of the states", "program": "our DFT code", "known_error": "In our tests on 61 crystals, our DFT code and VASP agreed within 0.05 eV on a centre and 1 point on a share nine times in ten, but another choice of orbitals often changes a share by 10 to 60% of itself, and typically moves a centre by 0.1 eV, or by 0.3 for an early metal's d and 0.7 for a metal's p."}, "notes": ["Our DFT code projects the states on free atoms' orbitals, made orthogonal by Löwdin's method, and our own script averages over energy, so counts and shares are approximate.", "A shell's centre is the mean energy of the middle 80% of its filled states, over all its element's atoms, and its marks are the means around their 10% and 90% points. Its count includes its share of the bonds, so a formally empty shell has one too.", "What a shell has below the lowest energy that is counted, as in the 2s bands of N, O and F, is left out, so its count can be short.", "Energies are from the Fermi level, and states are counted down to −12 eV, or −17 for In 5s. A shell may have gaps between its marks, so its centre is a mean and needn't be a level. Weight in a distant band can pull a mark far out, and the centre too.", "Densities of states are of both spins, and are converged to about 5%, except beside narrow peaks and in dips. Those at the Fermi level are averaged over about 0.1 eV, so beside a steep edge they take in its tail.", "The rest of the states lies in shells that aren't named, such as most elements' outer s, or in no orbital, as between the atoms. Most metals' empty p shells aren't projected on, so their neighbours' counts and shares take in part of that weight.", "These states are calculated without spin–orbit coupling, which would split In 5p."], "values": {"filled_shells": {"Pd 4d": {"electrons_per_atom": 8.4, "centre_eV": -2.89, "lower_mark_eV": -5.9, "upper_mark_eV": -0.8}, "In 5s": {"electrons_per_atom": 0.6, "centre_eV": -5.08, "lower_mark_eV": -7.1, "upper_mark_eV": -1.5}, "In 5p": {"electrons_per_atom": 0.7, "centre_eV": -4.09, "lower_mark_eV": -6.3, "upper_mark_eV": -1.0}, "O 2p": {"electrons_per_atom": 4.9, "centre_eV": -3.52, "lower_mark_eV": -6.2, "upper_mark_eV": -0.9}}, "states_at_the_fermi_level_per_eV_per_atom": 0.19, "mean_states_per_eV_per_atom_in_ranges_from_the_fermi_level": {"−1.5 to 0 eV": 0.89, "−0.3 to 0 eV": 0.42, "0 to 0.3 eV": 0.15, "0 to 1.5 eV": 0.095}, "shares_at_the_fermi_level_percent": {"Pd 4d": 60, "O 2p": 31, "In 5p": 1, "the rest": 8}, "states_at_the_fermi_level_per_eV_per_atom_of_its_element": {"Pd 4d": 0.4, "In 5s": 0.001, "In 5p": 0.012, "O 2p": 0.1}}, "structure": {"origin_choice": 2, "cell": {"a": 5.64, "c": 9.983}, "sites": [["Pd", "8c", 0, 0, 0], ["In", "4b", 0, 0.25, 0.625], ["O", "16f", 0.1692, 0.0653, 0.827]], "relaxed_in": "r²SCAN", "starting_structure": "a calculated one, made by putting other elements into a structure from the Materials Project or the Crystallography Open Database and relaxing it with the learned potential PET-OMat"}, "ground_state": {"method": "r²SCAN", "program": "our DFT code", "energy_above_hull_meV_per_atom": 32, "magnetic_order": "none"}, "notes_on_the_results": {"notes": ["Within 1.5 eV of the Fermi level the density of states, per eV and atom and averaged over about 0.1 eV, is highest (1.38) at −1.10 eV. It stays above half of that from −2.28 to −0.48 eV, which reaches beyond those 1.5 eV. Within 1.5 eV of the Fermi level it is lowest (0.000) at +1.30 eV."]}, "run_times": {"this_property": ["Our DFT code, r²SCAN single point with density of states (14 atoms, 7×7×7 k-mesh, 14×14×14 k-mesh for the density of states): 29 s on 16 vCPUs (AMD EPYC)."]}}